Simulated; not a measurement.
{"formula": "Sc8GaTe3", "space_group": "Pm", "property": "relaxed structure and formation energy", "method": {"name": "r²SCAN", "program": "dft", "known_error": "On compounds other than oxides and halides in our tests, it missed measured formation enthalpies by 0.06 eV per atom and volumes by 1.6% on average. Its competing phases and elements may have used any of our builds. Put on one zero, their energies agreed within 0.13 meV per atom in nine of ten, but about one magnetic run in fifty ended in another state."}, "notes": ["A learned potential took the relaxation's first steps, and DFT finished it. No distortion of lower symmetry was looked for, except any that an order of spins or orbitals brings, so the crystal may be unstable against one.", "The values with spin–orbit coupling rest on a further run, with no atom moved and the spins started along c. All the others leave it out.", "The hull is built from a list of measured and predicted phases of these elements, in the same method. Most of those were relaxed by a learned potential and then loosely by DFT, which in a few left the potential's cell as it was.", "In our tests the cohesive energies of 22 transition metals missed by 0.4 eV per atom on average, and a compound carries its elements' errors in proportion.", "The states at the Fermi level are averaged over about 0.1 eV.", "A label such as Sc1 counts that element's sites, in the structure's order.", "The formation energy is relative to hcp Sc (ferromagnetic in r²SCAN, unlike the real metal; the moments lower that metal by about 40 meV per Sc atom), α-Ga and trigonal Te.", "Our list of phases has no other structure of this formula, so none was compared."], "caution": "Some of these results are doubtful; see the notes after them.", "values": {"formation_energy_eV_per_atom": -0.845, "energy_above_hull_meV_per_atom": 0, "cohesive_energy_eV_per_atom": 4.33, "band_gap_eV": 0.0, "states_at_fermi_level_per_eV_per_atom": 0.64, "unenhanced_sommerfeld_coefficient_mJ_per_K2_per_mol_of_atoms": 1.52, "density_g_per_cm3": 4.8, "volume_Å3_per_atom": 23.39, "magnetic_order": "ferrimagnetic", "kind_of_order_is_decided_in_this_method": false, "net_moment_μB_per_formula_unit": 0.3, "formation_energy_with_spin_orbit_eV_per_atom": -0.84, "band_gap_with_spin_orbit_eV": 0.0, "states_at_fermi_level_with_spin_orbit_per_eV_per_atom": 0.65, "dimensions_of_bonding": 3, "is_polar": true, "nearest_neighbours_Å": {"Sc–Ga": 2.76, "Sc–Te": 2.85}, "neighbours": {"Sc1, Sc2 and Sc18": "4 Te at 2.94 to 3.12 Å, 1 Ga at 3.12 to 3.17 Å and 4 Sc at 3.18 to 3.35 Å", "Sc3, Sc12 and Sc17": "1 Te at 2.94 to 2.95 Å, 10 Sc at 3.03 to 3.59 Å and 1 Ga at 3.07 to 3.08 Å", "Sc4": "5 Te (1 at 2.85, 2 at 2.89 and 2 at 2.93 Å) and 3 Sc (2 at 3.35 and 1 at 3.45 Å)", "Sc5, Sc10, Sc15 and Sc22": "4 Te at 2.98 to 3.02 Å and 5 Sc at 3.21 to 3.42 Å", "Sc6": "4 Te (2 at 2.93 and 2 at 2.96 Å), 1 Ga at 2.96 Å and 7 Sc at 3.43 to 3.67 Å", "Sc7, Sc13 and Sc24": "2 Ga at 2.85 Å, 1 Te at 2.94 to 2.96 Å and 9 Sc at 3.05 to 3.59 Å", "Sc8": "3 Te (1 at 2.92 and 2 at 2.98 Å) and 9 Sc at 3.09 to 3.67 Å", "Sc9 and Sc23": "3 Ga at 2.81 to 3.10 Å, 2 Te at 3.02 Å and 6 Sc at 3.35 to 3.61 Å", "Sc11 and Sc21": "2 Ga at 2.76 to 2.77 Å, 3 Te at 2.89 to 3.00 Å and 4 Sc at 3.23 to 3.61 Å", "Sc14 and Sc16": "2 Ga at 2.76 to 2.81 Å, 3 Te at 2.92 to 3.06 Å and 6 Sc at 3.23 to 3.60 Å", "Sc19": "5 Te at 2.93 to 3.27 Å and 4 Sc (2 at 3.26 and 2 at 3.35 Å)", "Sc20": "2 Te at 2.95 and 3.15 Å and 10 Sc at 3.03 to 3.63 Å", "Ga1, Ga2 and Ga3": "9 Sc at 2.76 to 3.17 Å", "Te1, Te4, Te7 and Te8": "7 Sc at 2.85 to 3.02 Å", "Te2, Te3 and Te9": "8 Sc at 2.92 to 3.12 Å", "Te5": "8 Sc at 2.93 to 3.13 Å", "Te6": "9 Sc at 2.89 to 3.27 Å"}, "shortest_distances_of_other_pairs_Å": {"Ga–Ga": 4.0}, "lowest_mixture_of_other_formulas": [{"formula": "Sc6GaTe2", "space_group": "Pnma", "share_of_atoms": 0.75, "formation_energy_eV_per_atom": -0.819, "structure_is_by_analogy": true}, {"formula": "Sc2Te", "space_group": "Pnma", "share_of_atoms": 0.25, "formation_energy_eV_per_atom": -0.924, "structure_is_from": "the Materials Project"}], "energy_above_that_mixture_meV_per_atom": 0}, "structure": {"cell": {"a": 10.678, "b": 3.996, "c": 19.736, "beta": 90}, "sites": [["Sc", "1a", 0, 0, 0], ["Sc", "1a", 0.0051, 0, 0.4996], ["Sc", "1a", 0.1446, 0, 0.2672], ["Sc", "1a", 0.2859, 0, 0.6099], ["Sc", "1a", 0.3228, 0, 0.409], ["Sc", "1a", 0.3677, 0, 0.8055], ["Sc", "1a", 0.4231, 0, 0.1654], ["Sc", "1a", 0.5927, 0, 0.6648], ["Sc", "1a", 0.628, 0, 0.2943], ["Sc", "1a", 0.6845, 0, 0.9121], ["Sc", "1a", 0.7123, 0, 0.117], ["Sc", "1a", 0.8601, 0, 0.7678], ["Sc", "1b", 0.0812, 0.5, 0.3786], ["Sc", "1b", 0.1263, 0.5, 0.751], ["Sc", "1b", 0.1825, 0.5, 0.1344], ["Sc", "1b", 0.2114, 0.5, 0.9275], ["Sc", "1b", 0.36, 0.5, 0.2768], ["Sc", "1b", 0.5004, 0.5, 0.0471], ["Sc", "1b", 0.5055, 0.5, 0.5433], ["Sc", "1b", 0.6479, 0.5, 0.7805], ["Sc", "1b", 0.7924, 0.5, 0.4272], ["Sc", "1b", 0.8222, 0.5, 0.6354], ["Sc", "1b", 0.8767, 0.5, 0.2501], ["Sc", "1b", 0.9215, 0.5, 0.8804], ["Ga", "1a", 0.1037, 0, 0.8504], ["Ga", "1a", 0.8992, 0, 0.3496], ["Ga", "1b", 0.6051, 0.5, 0.1946], ["Te", "1a", 0.0286, 0, 0.6493], ["Te", "1a", 0.2841, 0, 0.0358], ["Te", "1a", 0.7219, 0, 0.5343], ["Te", "1a", 0.9773, 0, 0.1488], ["Te", "1b", 0.2196, 0.5, 0.5074], ["Te", "1b", 0.3954, 0.5, 0.6979], ["Te", "1b", 0.4792, 0.5, 0.8986], ["Te", "1b", 0.5281, 0.5, 0.3952], ["Te", "1b", 0.7848, 0.5, 0.0106]], "relaxed_in": "r²SCAN", "before_relaxation": {"source": "a guess, made by putting other elements into another crystal's structure, and relaxing or resizing it with learned potentials", "space_group": "Pm", "cell": {"a": 10.668, "b": 3.991, "c": 19.843, "beta": 90.19}, "sites": [["Sc", "1a", 0, 0, 0], ["Sc", "1a", 0.0064, 0, 0.4998], ["Sc", "1a", 0.1447, 0, 0.2675], ["Sc", "1a", 0.2891, 0, 0.6094], ["Sc", "1a", 0.3233, 0, 0.4098], ["Sc", "1a", 0.3655, 0, 0.808], ["Sc", "1a", 0.4227, 0, 0.1667], ["Sc", "1a", 0.5909, 0, 0.665], ["Sc", "1a", 0.6279, 0, 0.2976], ["Sc", "1a", 0.6834, 0, 0.9125], ["Sc", "1a", 0.7105, 0, 0.1184], ["Sc", "1a", 0.8599, 0, 0.7676], ["Sc", "1b", 0.0821, 0.5, 0.3796], ["Sc", "1b", 0.1223, 0.5, 0.7517], ["Sc", "1b", 0.1828, 0.5, 0.1355], ["Sc", "1b", 0.2097, 0.5, 0.9299], ["Sc", "1b", 0.3618, 0.5, 0.2786], ["Sc", "1b", 0.5005, 0.5, 0.0485], ["Sc", "1b", 0.5071, 0.5, 0.5464], ["Sc", "1b", 0.6461, 0.5, 0.7813], ["Sc", "1b", 0.7959, 0.5, 0.4289], ["Sc", "1b", 0.8232, 0.5, 0.6357], ["Sc", "1b", 0.8785, 0.5, 0.249], ["Sc", "1b", 0.9193, 0.5, 0.8809], ["Ga", "1a", 0.1023, 0, 0.8512], ["Ga", "1a", 0.8994, 0, 0.3488], ["Ga", "1b", 0.6061, 0.5, 0.1978], ["Te", "1a", 0.0308, 0, 0.6496], ["Te", "1a", 0.2829, 0, 0.0365], ["Te", "1a", 0.7251, 0, 0.5353], ["Te", "1a", 0.9771, 0, 0.1486], ["Te", "1b", 0.2228, 0.5, 0.5082], ["Te", "1b", 0.3936, 0.5, 0.7003], ["Te", "1b", 0.4777, 0.5, 0.9004], ["Te", "1b", 0.5299, 0.5, 0.3978], ["Te", "1b", 0.7835, 0.5, 0.012]]}}, "notes_on_the_results": {"notes": ["Through its 1 to 5 Te, each Sc shares a face with 0 to 1 Sc, edges with 0 to 9 Sc, and corners with 6 to 18 Sc (Sc–Te–Sc 61 to 150°). That count leaves out Ga.", "The relaxed crystal is itself among the listed phases, one built by analogy with a form of Sc₈CuTe₃.", "The magnetic order is undecided, since the lowest states are too close to rank with confidence. DFT often gives a metal weak moments that the real one lacks, so this one's may not be real."]}, "run_times": {"relaxation_and_ground_state": ["The learned potential PET-MAD, first guess at the structure, which DFT may not use (36 atoms): 7 s on 4 vCPUs (AMD EPYC).", "r²SCAN single point, 20 runs: from 59 s (36 atoms, 56 k-points, light settings) to 66 min (72 atoms, 64 k-points, spin-polarised) on 16 vCPUs, summing to 5.7 h.", "r²SCAN relaxation (36 atoms, 48 k-points, spin-polarised, 7 steps): 15 min on 16 vCPUs (Intel Xeon).", "r²SCAN single point with band energies (72 atoms, 64 k-points, bands at 118 k-points, spin-polarised): 77 min on 16 vCPUs (Intel Xeon).", "r²SCAN single point with density of states (72 atoms, 18 k-points, 144-point k-mesh for the density of states, spin-polarised): 38 min on 16 vCPUs (Intel Xeon).", "r²SCAN+SOC single point with density of states (72 atoms, 18 k-points, 144-point k-mesh for the density of states): 83 min on 32 vCPUs (Intel Xeon).", "Together these used 170 vCPU-hours."]}}